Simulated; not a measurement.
{"formula": "Tl2PbUSe4", "space_group": "P2/m", "property": "band gap", "method": {"name": "HSE06, without phonons or spin–orbit coupling", "program": "dft", "known_error": "We have no test on such magnets, and in our tests on four magnetic dioxides of actinides HSE06 missed the measured gap by 0.3 eV on average."}, "notes": ["The least direct gap is taken within one spin.", "Spin–orbit coupling, which is left out, may narrow or close this gap.", "In our tests on 186 insulators with lead, it took 0.3 eV off the gap in the median, and up to 1.4.", "HSE06 with spin–orbit coupling isn't set up here for magnets.", "Coordinates of k are in the reciprocal axes of the conventional cell.", "The remaining notes are on the crystal's structure and ground state.", "A partly filled 5f shell has several states in r²SCAN, and a calculation can end in one that is up to 0.1 eV per atom above the lowest, with another gap and another ranking of the magnetic orders.", "The ground state's moments on uranium are the spins alone, without the orbital moments that spin–orbit coupling brings. The real moments on uranium, and their order, may be quite different, or they may vanish.", "r²SCAN puts the filled 5f levels of uranium too high and the empty ones too low, so the real gap may be much wider than r²SCAN's.", "r²SCAN+rVV10 can choose the wrong magnetic order, or give one to a crystal that really has none."], "caution": "The crystal's structure or ground state is in some doubt; see the notes after the results.", "values": {"band_gap_eV": 1.4, "gap_type": "indirect", "valence_top_at": "zone-boundary point k = (0.5, 0, −0.5)", "conduction_bottom_at": "zone-boundary point k = (0, 0.5, 0)", "least_direct_gap_eV": 1.51, "least_direct_gap_at": "zone-boundary point k = (0.5, 0, −0.5)", "band_gap_with_spin_orbit_eV": null}, "structure": {"cell": {"a": 7.447, "b": 4.288, "c": 7.924, "beta": 107.75}, "sites": [["Tl", "1a", 0, 0, 0], ["Tl", "1e", 0.5, 0.5, 0], ["Pb", "1f", 0, 0.5, 0.5], ["U", "1g", 0.5, 0, 0.5], ["Se", "2m", 0.2628, 0, 0.714], ["Se", "2n", 0.28, 0.5, 0.29]], "relaxed_in": "r²SCAN+rVV10", "starting_structure": "a calculated one from the Alexandria database"}, "ground_state": {"method": "r²SCAN+rVV10", "program": "dft", "energy_above_hull_meV_per_atom": 0, "band_gap_eV": 0.52, "magnetic_order": "ferromagnetic", "kind_of_order_is_decided_in_this_method": false}, "notes_on_the_results": {"notes": ["Both edges belong to the majority spin.", "The remaining notes are on the crystal's structure and ground state.", "The magnetic order is undecided, since the states that were compared may fill their orbitals differently."]}, "run_times": {"this_property": ["HSE06 single point with band energies, 2 runs (8 atoms, 45 k-points, bands at 8 k-points, spin-polarised): 4.0 to 32 min each on 16 vCPUs.", "PBEsol+U single point, with its SCF unconverged (8 atoms, 12 k-points, spin-polarised): 68 s on 4 vCPUs (Intel Xeon).", "PBEsol+U single point, 2 runs (8 atoms, 12 k-points, spin-polarised): 8 to 96 s each on 4 vCPUs (Intel Xeon).", "PBEsol+U search for the lowest filling of the orbitals (8 atoms, 12 k-points, spin-polarised, light settings): 2.4 min on 4 vCPUs (Intel Xeon).", "Together these used 10 vCPU-hours."]}}